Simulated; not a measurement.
{"formula": "K5HBr4", "space_group": "I4/mmm", "property": "refractive index and optical absorption", "method": {"name": "r²SCAN+rVV10 by independent particles, moved to HSE06's gap, without excitons, local fields, phonons or spin–orbit coupling", "program": "dft", "known_error": "In our tests on 54 crystals with direct gaps over 1.2 eV, it missed the refractive index measured below the gap by 3% on average, while Abbe numbers were about a quarter too high, and absorption near the edge was often only half the measured."}, "notes": ["The onsets rest on HSE06's gap, which is too narrow in such halides, and leave out excitons, which lower a real edge and so take back part of that error. In our tests on five, that gap lay from 1.5 eV under the measured edge of absorption to 0.3 above it.", "Coordinates of k are in the reciprocal axes of the conventional cell.", "The remaining notes are on the crystal's structure and ground state.", "The gap in r²SCAN+rVV10 is typically 20 to 30% too narrow, by our tests."], "structure": {"cell": {"a": 4.572, "c": 31.931}, "sites": [["K", "2a", 0, 0, 0], ["K", "4e", 0, 0, 0.2001], ["K", "4e", 0, 0, 0.4073], ["H", "2b", 0, 0, 0.5], ["Br", "4e", 0, 0, 0.0987], ["Br", "4e", 0, 0, 0.3027]], "relaxed_in": "r²SCAN+rVV10", "starting_structure": "a calculated one from the Alexandria database"}, "values": {"refractive_index_at_long_wavelengths": 1.61, "electronic_permittivity": 2.58, "refractive_index_at_589_nm": 1.63, "refractive_index_at_589_nm_by_polarisation": {"across c": 1.64, "along c": 1.63}, "birefringence_at_long_wavelengths": 0.005, "birefringence_at_589_nm": 0.007, "abbe_number": 30, "onset_of_direct_absorption_at_1_per_μm_eV": 4.73, "onset_above_band_gap_eV": 0.44, "onset_of_direct_absorption_at_10_per_μm_eV": 5.0, "direct_absorption_at_589_nm_per_μm": 0, "efficiency_of_an_ideal_solar_cell_0.5_μm_thick_by_direct_absorption_percent": 0.0}, "ground_state": {"method": "r²SCAN+rVV10", "program": "dft", "energy_above_hull_meV_per_atom": 27, "magnetic_order": "none"}, "notes_on_the_results": {"notes": ["Every transition is moved up by 0.61 eV, which makes the least direct gap 4.73 eV, as in HSE06. The band gap in HSE06 is 4.29 eV, and without phonons nothing is absorbed between the two.", "The transition across r²SCAN+rVV10's least direct gap, at the zone-boundary point k = (0.5, 0, 0.5), is allowed: its Kane energy 2|p|²/m is 1.87 eV, as a mean over polarisations (2.8 across c and 0.00 along c).", "Some polarisation reaches 1 per μm at 4.73 eV, and at 4.90 eV all of them do, a spread of 0.17 eV. By axis, it is first reached at 4.73 eV across c and 4.90 eV along c.", "Up to 12 eV, the mean ε₂, smoothed by 0.1 eV, has peaks of 1.0 at 5.3 eV, 1.2 at 6.0 eV, 3.8 at 8.2 eV and 4.0 at 10.8 eV."]}, "run_times": {"this_property": ["HSE06 single point with band energies (10 atoms, 25 k-points, bands at 6 k-points): 5 s on 16 vCPUs (AMD EPYC).", "r²SCAN+rVV10 single point with independent-particle optics (10 atoms, 49 k-points, 95 bands, k·p interpolation between the k-points): 46 s on 4 vCPUs (Intel Xeon).", "r²SCAN+rVV10 single point with independent-particle optics (10 atoms, 49 k-points, 1 k-point for the optics, 28 empty bands): 36 s on 4 vCPUs (Intel Xeon).", "Together these used 6.8 vCPU-minutes."]}}